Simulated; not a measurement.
{"formula": "MnRhPtZn", "space_group": "F-43m", "property": "altermagnetism and spin splitting", "method": {"name": "r²SCAN", "program": "dft", "known_error": "Its classing of a given order agreed with a second analysis for all 137 antiferromagnets in our tests, so it is as sure as the calculated order and structure."}, "notes": ["The values leave out spin–orbit coupling.", "The remaining notes are on the crystal's structure and ground state.", "r²SCAN can give a metal moments that are too large, or that the real one lacks, and can choose the wrong order."], "caution": "The crystal's structure or ground state is in some doubt; see the notes after the results.", "values": {"is_altermagnet": false, "largest_spin_moment_within_a_sphere_μB": 3.93}, "structure": {"cell": {"a": 6.074}, "sites": [["Mn", "4a", 0, 0, 0], ["Rh", "4c", 0.25, 0.25, 0.25], ["Pt", "4d", 0.75, 0.75, 0.75], ["Zn", "4b", 0.5, 0.5, 0.5]], "relaxed_in": "r²SCAN", "starting_structure": "a calculated one from the Open Quantum Materials Database"}, "ground_state": {"method": "r²SCAN", "program": "dft", "energy_above_hull_meV_per_atom": 14, "magnetic_order": "antiferromagnetic"}, "notes_on_the_results": {"notes": ["In the calculated order, spins are opposed in 1/4 of the Mn–Mn pairs at 4.29 Å and in half at 6.07 Å. The real crystal's pattern can be another.", "It isn't an altermagnet, since a translation takes one spin's atoms to the other's, which makes the two spins' bands the same at every k-point. None of the orders that were searched is one.", "The remaining notes are on the crystal's structure and ground state.", "In its magnetic order, a distortion shifts atoms by up to 0.02 Å, which is averaged out in the structure that is given."]}}